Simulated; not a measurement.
{"formula": "La2PtAs", "space_group": "Cmcm", "property": "optical response and colour of a metal", "method": {"name": "r²SCAN+rVV10", "program": "dft", "known_error": "In our tests on 21 metals, its reflectance near 633 nm missed the measured one by 4 percentage points in the median, but by 19 to 28 in copper, TiN and AuAl₂, and in an earlier test by 38 in VN."}, "notes": ["The spectrum is that of independent particles, without local fields or spin–orbit coupling. The free electrons' damping isn't calculated, but taken as 0.1 eV. The transitions between bands are smeared by 0.1 eV, and their lifetimes, which would smooth peaks and dips, are left out.", "A reflectance is a flat surface's at normal incidence, and the colour is that of its mirror reflection in daylight. They and ε are means over polarisations. The film is free-standing and has that mean ε, and the sunlight is AM1.5G. The sphere is far smaller than the wavelength, and a value for a range is a mean over photon energy.", "r²SCAN+rVV10 misplaces the f levels of La, so the transitions from or to them are unreliable.", "The lowest plasmon is taken as the first energy at which ε₁ rises through zero with an ε₂ under 2, or under 5 if that zero is sharp. The strongest peak of energy loss can lie far higher. Over 8 eV ε₁ often grazes zero, so the plasmon can be many eV wide, and another zero could have counted. Its energy hasn't been tested against measurement."], "values": {"unscreened_plasma_energy_of_free_electrons_eV": 3.39, "least_unscreened_plasma_energy_over_polarisations_eV": 1.31, "polarisation_of_plasmon_and_onset": "along c", "lowest_plasmon_eV": 11.37, "interband_onset_eV": null, "reflectance_percent": {"450 nm": 42, "550 nm": 42, "633 nm": 44, "650 nm": 44}, "permittivity_at_633_nm": {"ε1": 8.7, "ε2": 16}, "interband_ε2": {"0.5 eV": 12, "0.75 eV": 8.3, "1 eV": 6.8, "1.25 eV": 6.2, "1.5 eV": 8.8, "2 eV": 15, "3 eV": 12, "5 eV": 8.4}, "colour_CIELAB": {"L*": 71, "a*": 1, "b*": 1, "C*": 2}, "sunlight_absorbed_by_an_opaque_piece_percent": 57, "daylight_through_a_10_nm_film_percent": 31, "width_of_hyperbolic_range_eV": 0.33, "absorption_of_a_small_sphere_in_water_um2_per_um3": {"400 to 700 nm": 13, "700 to 1350 nm": 6.9}, "mean_interband_ε2_from_800_to_2500_nm": 7.8}, "structure": {"cell": {"a": 4.161, "b": 23.693, "c": 4.412}, "sites": [["La", "4c", 0, 0.0616, 0.25], ["La", "4c", 0, 0.3171, 0.25], ["Pt", "4c", 0, 0.4561, 0.25], ["As", "4c", 0, 0.1881, 0.25]], "relaxed_in": "r²SCAN+rVV10", "starting_structure": "a calculated one from the Alexandria database"}, "ground_state": {"method": "r²SCAN+rVV10", "program": "dft", "energy_above_hull_meV_per_atom": 77, "magnetic_order": "none"}, "notes_on_the_results": {"notes": ["The free electrons' plasma energy is 3.39 eV (3.9 along a, 1.3 along b and 4.2 along c). The plasmon is given for light polarised along c, where the crystal conducts best. That polarisation's ε₁ first rises through zero at 1.13 eV, but with an ε₂ of 5.5 that is too damped to count as a plasmon. The lowest zero that is sharp, or has little loss, is the plasmon at 11.37 eV.", "Up to 8 eV, the mean ε₂ of the transitions between bands has a local peak of 16 at 2.0 eV. For light polarised along c, the ε₂ of the transitions between bands is already over 1 at 0.3 eV, the lowest energy that is looked at, so no onset is given. A clear window, in which it stays under 1 just above the plasmon, is looked for only where the plasmon lies under 5 eV.", "At 633 nm, depending on the polarisation, it reflects 39% along a, 48% along b and 45% along c, a contrast of 9 points.", "Between 0.5 and 5 eV, a small sphere of it in water absorbs with its most prominent peak at 1.07 eV, where its cross-section for each volume is 10 μm² per μm³ and ε is −2.9 + 5.4i for the polarisation that absorbs most. By 5 eV that cross-section has risen further, to 49. The sphere's plasmon needs ε₁ near −3.5 and a small ε₂.", "From 0.68 eV to 1.01 eV the crystal is hyperbolic: ε₁ is negative for one polarisation and positive for another, and in both larger in size than ε₂. The loss matters least at 0.82 eV, where ε is −4.4 + 14i along a, 11 + 5.6i along b and −18 + 9.7i along c. Its lower end is set by the positive ε₁, and just beyond it ε is 8.9 + 9.2i along b. Its upper end is set by the negative ε₁, and just beyond it ε is −5.4 + 5.8i along c.", "The remaining notes are on the crystal's structure and ground state.", "Spin–orbit coupling takes the ground state's density of states at the Fermi level from 0.73 to 0.58 per eV per atom."]}, "run_times": {"this_property": ["r²SCAN+rVV10 single point with independent-particle optics (8 atoms, 384 k-points, 192-point k-mesh for the optics, 176 bands, k·p interpolation between the k-points): 1.9 min on 4 vCPUs (AMD EPYC)."]}}